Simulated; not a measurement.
{"formula": "Y8SbAs3Te4", "space_group": "R-3m", "property": "Bader charges", "method": {"name": "r²SCAN+rVV10, with Bader's analysis of the density", "program": "our DFT code", "known_error": "In our tests on over 100 crystals, our DFT code's and VASP's mean charges of an element differed by 0.01 e in the median, and by about 0.3 e at most, in perchlorates, where our DFT code's match a calculation with all the electrons."}, "notes": ["Sites are numbered by element in the order of the structure's list, and are given only where an element's atoms differ by 0.05 e or more.", "A Bader charge is not an oxidation state: in a salt it's usually smaller, and in an alloy it also counts how the atoms share the space.", "Our own script averages the atoms' charges, and gives any maximum of the density on a bond between two like atoms of a non-metal or metalloid to those atoms.", "Electrons between the atoms, as in an electride, count as an atom's unless the density has a maximum there.", "The values leave out spin–orbit coupling."], "values": {"mean_charges_e": {"Y": 1.72, "Sb": -1.88, "As": -2.02, "Te": -1.46}, "charges_of_unlike_sites_e": {"Te1": -1.5, "Te2": -1.44}, "mean_basin_volumes_Å3": {"Y": 16.5, "Sb": 39.7, "As": 34.5, "Te": 40.6}}, "structure": {"cell": {"a": 8.46, "c": 21.181}, "sites": [["Y", "6c", 0, 0, 0.2609], ["Y", "18h", 0.1609, 0.8391, 0.5922], ["Sb", "3a", 0, 0, 0], ["As", "9e", 0.5, 0, 0], ["Te", "3b", 0, 0, 0.5], ["Te", "9d", 0.5, 0, 0.5]], "relaxed_in": "r²SCAN+rVV10", "starting_structure": "a calculated one from the Alexandria database"}, "ground_state": {"method": "r²SCAN+rVV10", "program": "our DFT code", "energy_above_hull_meV_per_atom": 19, "magnetic_order": "none"}, "run_times": {"this_property": ["Our DFT code, r²SCAN+rVV10 single point with Bader charges (16 atoms, 8×8×8 k-mesh): 43 s on 16 vCPUs (Intel Xeon)."]}}